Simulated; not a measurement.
{"series": "Reduction of Cr(VI) with 2 × L, at a net charge of 0, to Cr(III), with a proton for each electron", "what_changes": "the ligand L", "about": "These values are gathered from the members' own records, and the series may have further members that aren't given here. A pair of members is compared in the methods that have both. The methods disagree on it if two put it in opposite orders, each by more than any stated margin, and it's otherwise too close to tell if one is within that margin. Signs are counted likewise. A percentage is null where the mean size is within the margin. Agreement between methods doesn't show that they're right.", "quantities": [{"quantity": "standard potential against the hydrogen electrode, in V, with 12 outer waters", "methods_and_checks": ["Single points in def2-TZVPD and SMD water, with any CCSD(T) in a local approximation (DLPNO) and near its basis limit, on B3LYP-D4's structures and vibrations of the lowest forms that a learned potential proposed, at 25 °C. Any CCSD(T) has ωB97M-V's outer waters. All methods share their arrangements, which scatter by about 6 kJ/mol a solute, so small differences between members may be chance. Against 76 potentials that were measured, or follow from measured constants, ωB97M-V's values with 12 outer waters were 0.20 V off on average (34% of their mean size), with a mean error of +0.12. The other methods' average misses were: PBE0-D3(BJ) 0.19, r²SCAN-D4 0.31, CCSD(T) 0.08 (on 12). Between like-charged cases that differ only in the ion or the ligand, the 104 changes were off by 35% of their measured mean size, and 96% of the 83 of 0.2 V or more had the right sign. Within one oxidation state, the 46 changes were off by 14% of their measured mean size, and 100% of the 35 of 0.2 V or more had the right sign. The check of ωB97M-V, whose marks were 0.3 V, 50% and 85%, was passed."], "members": [{"member": "chloride", "note": "[CrO₂Cl₂(H₂O)₂] + 3 H⁺ + 3 e⁻ ⇌ [CrCl₂(OH)(H₂O)₃].", "ωB97M-V": 1.9, "PBE0-D3(BJ)": 1.8, "r²SCAN-D4": 1.26}, {"member": "fluoride", "note": "[CrO₂F₂(H₂O)] + H₂O + 3 H⁺ + 3 e⁻ ⇌ [CrF₂(OH)(H₂O)₃].", "ωB97M-V": 2.05, "PBE0-D3(BJ)": 1.89, "r²SCAN-D4": 1.34}], "agreement": {"margin": 0.05, "all methods": {"on_each_member's_sign": {"agree": 2, "disagree": 0}, "on_each_pair's_order": {"agree": 1, "disagree": 0}}, "PBE0-D3(BJ) against ωB97M-V": {"on_each_member's_sign": {"agree": 2, "disagree": 0}, "on_each_pair's_order": {"agree": 1, "disagree": 0}, "mean_difference": -0.13, "mean_absolute_difference_as_percent_of_the_mean_size": 6.6, "mean_absolute_difference_in_changes_between_members_as_percent_of_their_mean_size": 40.0}, "r²SCAN-D4 against ωB97M-V": {"on_each_member's_sign": {"agree": 2, "disagree": 0}, "on_each_pair's_order": {"agree": 1, "disagree": 0}, "mean_difference": -0.675, "mean_absolute_difference_as_percent_of_the_mean_size": 34.2, "mean_absolute_difference_in_changes_between_members_as_percent_of_their_mean_size": 46.7}}}, {"quantity": "standard potential against the hydrogen electrode, in V, with no outer waters", "methods_and_checks": ["Single points in def2-TZVPD and SMD water, with any CCSD(T) in a local approximation (DLPNO) and near its basis limit, on B3LYP-D4's structures and vibrations of the lowest forms that a learned potential proposed, at 25 °C. Each species' form was chosen by ωB97M-V, allowing for outer waters, and so needn't be its lowest without them, or in another method. Against 76 potentials that were measured, or follow from measured constants, ωB97M-V's values with no outer waters were 0.47 V off on average (83% of their mean size), with a mean error of +0.43. The other methods' average misses were: PBE0-D3(BJ) 0.36, r²SCAN-D4 0.27, LC-ωPBE-D3(BJ) 0.44, CCSD(T) 0.29 (on 12). Between like-charged cases that differ only in the ion or the ligand, the 104 changes were off by 29% of their measured mean size, and 99% of the 83 of 0.2 V or more had the right sign. Within one oxidation state, the 46 changes were off by 18% of their measured mean size, and 100% of the 35 of 0.2 V or more had the right sign. The check of ωB97M-V, whose marks were 0.3 V, 50% and 85%, was missed."], "members": [{"member": "chloride", "note": "[CrO₂Cl₂(H₂O)₂] + 3 H⁺ + 3 e⁻ ⇌ [CrCl₂(OH)(H₂O)₃].", "ωB97M-V": 1.79, "PBE0-D3(BJ)": 1.66, "r²SCAN-D4": 1.12, "LC-ωPBE-D3(BJ)": 1.72}, {"member": "fluoride", "note": "[CrO₂F₂] + 2 H₂O + 3 H⁺ + 3 e⁻ ⇌ [CrF₂(OH)(H₂O)₃].", "ωB97M-V": 1.72, "PBE0-D3(BJ)": 1.55, "r²SCAN-D4": 1.03, "LC-ωPBE-D3(BJ)": 1.6}], "agreement": {"margin": 0.05, "all methods": {"on_each_member's_sign": {"agree": 2, "disagree": 0}, "on_each_pair's_order": {"agree": 1, "disagree": 0}}, "PBE0-D3(BJ) against ωB97M-V": {"on_each_member's_sign": {"agree": 2, "disagree": 0}, "on_each_pair's_order": {"agree": 1, "disagree": 0}, "mean_difference": -0.15, "mean_absolute_difference_as_percent_of_the_mean_size": 8.5, "mean_absolute_difference_in_changes_between_members_as_percent_of_their_mean_size": 57.1}, "r²SCAN-D4 against ωB97M-V": {"on_each_member's_sign": {"agree": 2, "disagree": 0}, "on_each_pair's_order": {"agree": 1, "disagree": 0}, "mean_difference": -0.68, "mean_absolute_difference_as_percent_of_the_mean_size": 38.7, "mean_absolute_difference_in_changes_between_members_as_percent_of_their_mean_size": 28.6}, "LC-ωPBE-D3(BJ) against ωB97M-V": {"on_each_member's_sign": {"agree": 2, "disagree": 0}, "on_each_pair's_order": {"agree": 1, "disagree": 0}, "mean_difference": -0.095, "mean_absolute_difference_as_percent_of_the_mean_size": 5.4, "mean_absolute_difference_in_changes_between_members_as_percent_of_their_mean_size": 71.4}}}]}